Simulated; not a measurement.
{"subject": "Diffusion of As in place of Si, with one Si vacancy, along the coincidence interface of Si-terminated CoSi2(111) with Ta-terminated WC-type TaN(0001)", "series": ["Vacancies, alone or with a guest, diffusing along the coincidence interface of Si-terminated CoSi2(111) with Ta-terminated WC-type TaN(0001), in which the moving element changes", "Diffusion of As in place of Si, with one Si vacancy, along interfaces of CoSi2 (fluorite), in which the liner or cap changes"], "method": "Plane-wave PAW r²SCAN in our DFT code, at a cutoff of 510 eV, with no spin–orbit coupling, zero-point energy, tunnelling or entropy. The periodic cell has 189 sites and one defect, 9.9 Å from its images. Its size is fixed, as are the atoms at its second interface, 15.5 Å away through the CoSi2 and 11.0 Å on the other side. The perfect crystal's cell has 96 sites, and meshes that are about as dense. A learned potential proposed the defect's forms and the hops between them, some of several atoms at once, from 4.5 Å into the CoSi2, where heights are negative, to 1.0 Å beyond the interface. The guest wasn't tried on the sites of the TaN or inside that, where it may lie lower. An optimiser of ours then relaxed on r²SCAN's forces the forms that might be lowest, and the forms and saddles of the lowest routes, aiming at 0.03 eV/Å, on 4 k-points and with a Gaussian smearing of 0.25 eV. Those runs had no spin. It passed by those of the host's hops that the potential, corrected by the case's DFT results, put about 0.3 eV or more under their route's top. Hops in which atoms pass from site to site in a ring round the cell, or that take an antisite about half its width from the rest of the defect, were left out. Each relaxed hop was traced from end to end, in steps that move no atom by more than about 1 Å, so a short one may have no points but its ends and its top. No frequencies were calculated. Each energy is a single point on 24 k-points, with a search for lower electronic states, extrapolated from a smearing of 0.15 eV. There the program solves a few k-points and interpolates to the rest, and the search's trials take a coarser mesh. The other methods are such single points on r²SCAN's deciding structures, on 24 k-points, scaled to their own volume of CoSi2: PBEsol (480 eV, lengths × 0.9993) and RPBE (480 eV, lengths × 1.0144). Lengths, charges and moments are r²SCAN's. A route is a chain of hops that carries As on without end, at least partly along the named direction, and its migration barrier is its highest point over that defect's lowest form. A guest and its vacancy or extra atom travel together, within about half the cell's width, so routes on which they part are left out. Of the host's atoms only Si was sent from site to site, so forms and routes with antisites weren't sought, though any that turned up count. They could raise or lower the barrier. Each migration barrier counts from the lowest state in its own cell, so where the interface binds the mover it can have a higher one than the crystal and still carry more.", "known_errors": "In random cases without a gap, a second search, twice as hard and on another potential, changed the easiest direction's value by 0.03 eV on average (2% of the mean value), and by over 0.1 eV in 4 of 32, and the other direction's by 0.02 eV on average (1% of the mean value), and by over 0.1 eV in 3 of 32. In tests, mostly of metals' grain boundaries, a new search in a cell of about twice the area changed the easiest direction's value by 0.15 eV on average (8% of the mean value), and by over 0.1 eV in 7 of 12, and the other direction's by 0.13 eV on average (6% of the mean value), and by over 0.1 eV in 3 of 11. One ordered boundary or interface at 0 K isn't a real one, which is more disordered and has many routes. ", "lab_check": "This sort missed its lab check, of activation energies along wires' interfaces. Differences between liners or caps were off by 0.39 eV, or 128% of their measured size. Real liners and caps are often amorphous, and ours are crystals.", "clean_interface": {"method": "r²SCAN", "surface_cells_of_wire_and_partner": [7, 12], "angle_between_their_shortest_lattice_vectors_deg": 10.9, "wire_strain_percent": 0, "partner_principal_strains_percent": [-2.2, -2.2], "wire_thickness_A": 15.5, "partner_thickness_A": 11.0, "wire_atoms_in_a_full_layer": 21, "wire_atoms_added_at_the_interface": 0, "wires_outer_layers": [{"atoms": 21, "spacing_from_the_partners_first_layer_A": 2.78}], "pairs_across_the_interface": {"Co-N": {"shortest_A": 3.96}, "Co-Ta": {"shortest_A": 2.75, "within_3.55_A": {"pairs_per_nm2": 21.0, "mean_A": 3.06}}, "Si-N": {"shortest_A": 3.57}, "Si-Ta": {"shortest_A": 2.42, "within_3.37_A": {"pairs_per_nm2": 25.7, "mean_A": 2.79}}}, "a_layer_of_the_wire": "It has 3 planes, over which its values are means. The outermost plane is 2.15 Å from the partner's first layer.", "work_of_separation_J_m2": 3.88, "work_of_parting_one_layer_within_the_wire_J_m2": 2.96, "found_by": "learned potentials' searches over translations and the number of the wire's formula units, with the lowest forms relaxed in r²SCAN. The orientation and termination were chosen, and the interface was kept sharp."}, "in_the_perfect_crystal": [{"defect": "As in place of Si, with one Si vacancy", "searched": {"PET-MAD": {"starts": 105, "forms": 15, "paths": 30}, "r²SCAN": {"forms": 2, "paths": 2, "further_tops_looked_at": 1}}, "forms": [{"form": "A", "As": {"neighbours_A": {"Co": [2.29, 2.29, 2.32, 2.32], "Si": [2.7, 2.7, 2.7, 2.7, 2.74]}, "next_atom_beyond_those_A": 3.71, "Voronoi_volume_A3": 14.6, "from_the_nearest_Si_site_A": 0.03, "Bader_charge_e": -0.23}, "emptiest_Si_site_before_it_was_emptied": {"neighbours_A": {"Co": [2.3, 2.3, 2.3, 2.3], "Si": [2.66, 2.66, 2.66, 2.66, 2.66, 2.66]}, "next_atom_beyond_those_A": 3.76, "Voronoi_volume_A3": 13.5}, "nearest_atom_to_that_site_now_A": 2.15, "As_to_that_A": 2.63, "over_the_lowest_form_eV": {"r²SCAN": 0.0}}], "main_hops": [{"hop": 1, "between_forms": ["A", "one that isn't listed"], "atoms_that_move_A": [["Si", 2.75]], "Si_at_the_top": {"neighbours_A": {"Co": [2.12, 2.13]}, "next_atom_beyond_those_A": 2.62, "Voronoi_volume_A3": 15.6, "Bader_charge_e": 0.79}, "top_over_the_lowest_form_eV": {"r²SCAN": 1.96}}, {"hop": 2, "between_forms": ["A", "A"], "atoms_that_move_A": [["As", 2.6]], "As_at_the_top": {"neighbours_A": {"Co": [2.15, 2.15]}, "next_atom_beyond_those_A": 2.73, "Voronoi_volume_A3": 16.4, "Bader_charge_e": -0.03}, "top_over_its_two_ends_eV": {"r²SCAN": [2.01, 2.01]}, "top_over_the_lowest_form_eV": {"r²SCAN": 2.01}}], "lowest_route_in_any_direction": {"hops_in_a_repeat": 6, "repeat_A": 3.76, "highest_hop": 2, "migration_barrier_eV": {"r²SCAN": 2.01, "PBEsol": 1.76, "RPBE": 1.66}}}], "at_the_interface": [{"defect": "As in place of Si, with one Si vacancy", "searched": {"PET-MAD": {"starts": 690, "forms": 491, "paths": 595}, "r²SCAN": {"forms": 50, "paths": 37, "further_tops_looked_at": 44}}, "forms": [{"form": "A", "As": {"height_A": -0.96, "neighbours_A": {"Co": [2.25, 2.28, 2.39], "Ta": [2.5, 2.73, 2.8], "Si": [2.67, 2.7, 2.78]}, "next_atom_beyond_those_A": 3.51, "Voronoi_volume_A3": 14.3, "from_the_nearest_Si_site_A": 0.15, "Bader_charge_e": -0.66}, "emptiest_Si_site_before_it_was_emptied": {"height_A": -1.19, "neighbours_A": {"Co": [2.15, 2.26, 2.28], "Si": [2.39, 2.52, 2.67], "Ta": [2.42]}, "next_atom_beyond_those_A": 3.28, "Voronoi_volume_A3": 13.6}, "nearest_atom_to_that_site_now_A": 1.78, "As_to_that_A": 3.54, "over_the_lowest_form_eV": {"r²SCAN": 0.0}}, {"form": "B", "As": {"height_A": -3.79, "neighbours_A": {"Co": [2.28, 2.36, 2.38, 2.46], "Si": [2.57, 2.67, 2.74, 2.81, 2.9]}, "next_atom_beyond_those_A": 3.45, "Voronoi_volume_A3": 15.5, "from_the_nearest_Si_site_A": 0.19, "Bader_charge_e": -0.26}, "emptiest_Si_site_before_it_was_emptied": {"height_A": -2.42, "neighbours_A": {"Co": [2.27, 2.33, 2.34, 2.35], "Si": [2.62, 2.63, 2.64, 2.67, 2.74, 2.76]}, "next_atom_beyond_those_A": 3.7, "Voronoi_volume_A3": 13.5}, "nearest_atom_to_that_site_now_A": 2.27, "As_to_that_A": 2.45, "over_the_lowest_form_eV": {"r²SCAN": 1.38}}, {"form": "C", "As": {"height_A": -2.45, "neighbours_A": {"Co": [2.29, 2.36, 2.37, 2.39], "Si": [2.69, 2.7, 2.82, 2.83, 2.87]}, "next_atom_beyond_those_A": 3.54, "Voronoi_volume_A3": 15.6, "from_the_nearest_Si_site_A": 0.09, "Bader_charge_e": -0.21}, "emptiest_Si_site_before_it_was_emptied": {"height_A": -3.92, "neighbours_A": {"Co": [2.29, 2.3, 2.32, 2.5], "Si": [2.54, 2.63, 2.63, 2.64, 2.73, 2.73]}, "next_atom_beyond_those_A": 3.52, "Voronoi_volume_A3": 13.6}, "nearest_atom_to_that_site_now_A": 2.15, "As_to_that_A": 2.57, "over_the_lowest_form_eV": {"r²SCAN": 1.66}}], "main_hops": [{"hop": 1, "between_forms": ["one that isn't listed", "one that isn't listed"], "atoms_that_move_A": [["Si", 2.47], ["Si", 0.97], ["Co", 0.84]], "Si_at_the_top": {"height_A": -1.97, "neighbours_A": {"Co": [2.12, 2.13, 2.34]}, "next_atom_beyond_those_A": 2.63, "Voronoi_volume_A3": 14.7, "Bader_charge_e": 0.74}, "top_over_the_lowest_form_eV": {"r²SCAN": 2.8}}, {"hop": 2, "between_forms": ["C", "B"], "atoms_that_move_A": [["As", 2.38]], "As_at_the_top": {"height_A": -2.95, "neighbours_A": {"Co": [2.16, 2.2]}, "next_atom_beyond_those_A": 2.74, "Voronoi_volume_A3": 17.1, "Bader_charge_e": -0.08}, "top_over_its_two_ends_eV": {"r²SCAN": [1.21, 1.5]}, "top_over_the_lowest_form_eV": {"r²SCAN": 2.87}}], "lowest_route_along_[-101]": {"hops_in_a_repeat": 31, "repeat_A": {"[-101]": 9.4, "[1-21]": 3.25}, "highest_hop": 2, "migration_barrier_eV": {"r²SCAN": 2.87, "PBEsol": 2.67, "RPBE": 2.26}}, "lowest_route_along_[1-21]": {"hops_in_a_repeat": 31, "repeat_A": {"[-101]": 9.4, "[1-21]": 3.25}, "highest_hop": 2, "migration_barrier_eV": {"r²SCAN": 2.87, "PBEsol": 2.67, "RPBE": 2.26}}}], "result": {"in the perfect crystal": {"migration_barrier_eV": {"r²SCAN": 2.01, "PBEsol": 1.76, "RPBE": 1.66}}, "along [-101]": {"migration_barrier_eV": {"r²SCAN": 2.87, "PBEsol": 2.67, "RPBE": 2.26}}, "along [1-21]": {"migration_barrier_eV": {"r²SCAN": 2.87, "PBEsol": 2.67, "RPBE": 2.26}}, "segregation_energy_eV_negative_if_bound": {"r²SCAN": -1.68, "PBEsol": -1.71, "RPBE": -1.39}, "easiest_top_over_the_lowest_state_in_the_perfect_crystal_eV": {"r²SCAN": 1.19, "PBEsol": 0.96, "RPBE": 0.87}, "easiest_direction_less_the_perfect_crystal_eV": {"r²SCAN": 0.86, "PBEsol": 0.91, "RPBE": 0.6}, "agreement": "The methods agree on the sign. In r²SCAN, PBEsol and RPBE the migration barrier is higher along the interface. They span 0.31 eV, or 34% of the largest.", "with_the_segregation_energy_counted": {"about": "That difference plus the segregation energy is the change in the activation energy of the flux that this defect carries, while it's dilute and in equilibrium with the perfect crystal. A strongly bound one soon fills its sites, and then gains less. Another defect may carry more.", "easiest_direction_less_the_perfect_crystal_eV": {"r²SCAN": -0.82, "PBEsol": -0.8, "RPBE": -0.79}, "agreement": "The methods agree on the sign. In r²SCAN, PBEsol and RPBE that flux has a lower activation energy along the interface. They span 0.03 eV, or 4% of the largest."}, "second_code": "On the same structures and the relaxations' k-points, r²SCAN gives the easiest route a migration barrier of 2.88 eV in our DFT code and 2.88 eV in VASP, 0% apart.", "log10_rates": {"about": "The common logarithm of (kT/h) exp(−E/kT), per second, with that migration barrier as E. The prefactor is assumed, and entropies and correlation are left out, so it may be off by a few powers of ten. It's for a defect that is already there.", "at_100_C": {"easiest direction": {"r²SCAN": -25.9, "PBEsol": -23.2, "RPBE": -17.6, "spread": 8.3}, "perfect crystal": {"r²SCAN": -14.3, "PBEsol": -10.9, "RPBE": -9.5, "spread": 4.8}}, "at_400_C": {"easiest direction": {"r²SCAN": -8.3, "PBEsol": -6.8, "RPBE": -3.8, "spread": 4.5}, "perfect crystal": {"r²SCAN": -1.9, "PBEsol": -0.0, "RPBE": 0.7, "spread": 2.6}}}}, "structures": {"of": "As in place of Si, with one Si vacancy, at the interface, relaxed in r²SCAN", "cell_A": [[9.3964, 3.255, 0.0], [-7.5171, 6.51, 0.0], [-0.1639, 0.9145, 26.5371]], "interface_at_z_A": 13.27, "symbols": "Co Co Co Co Co Co Co N N N N N N N N N N N N Ta Ta Ta Ta Ta Ta Ta Ta Ta Ta Ta Ta Si Si Si Si Si Si Si Si Si Si Si Si Si Si Co Co Co Co Co Co Co Co Co Co Co Co Co Co Co Co Co Co Co Co Co Co Co Co Co Co Co Co Ta Ta Ta Ta Ta Ta Ta Ta Ta Ta Ta Ta N N N N N N N N N N N N Ta Ta Ta Ta Ta Ta Ta Ta Ta Ta Ta Ta N N N N N N N N N N N N Ta Ta Ta Ta Ta Ta Ta Ta Ta Ta Ta Ta Si Si Si Si Si Si Si Si Si Si Si Si Si Si Si Si Si Si Si Si Si Si Si Si Si Si Si Si Si Si Si Si Si Si Si Si Si Si Si Si Si Si Si Si Si Si Si Si Si Si Si Si Si Si As", "lowest_form_A": [[-0.28, 9.35, 25.7], [5.3, 6.03, 25.63], [-5.94, 5.94, 25.7], [-0.35, 2.76, 25.63], [-2.2, 6.02, 25.65], [3.42, 2.76, 26.13], [1.46, 6.03, 25.7], [3.73, 4.38, 21.62], [-0.01, 7.63, 21.68], [0.94, 4.9, 21.61], [1.87, 2.2, 21.62], [-2.83, 8.19, 21.63], [-1.88, 5.46, 21.58], [-0.97, 2.74, 21.58], [-4.71, 6.03, 21.6], [5.61, 6.57, 21.57], [6.53, 3.84, 21.6], [1.85, 9.8, 21.67], [2.8, 7.1, 21.67], [5.26, 4.99, 23.02], [1.55, 8.18, 23.33], [2.44, 5.46, 23.11], [3.42, 2.76, 23.17], [-1.25, 8.77, 23.11], [-0.32, 5.97, 23.08], [0.57, 3.22, 23.02], [-3.07, 6.56, 23.03], [-2.21, 3.84, 23.08], [8.09, 4.4, 23.07], [-5.94, 7.06, 23.11], [4.4, 7.66, 23.07], [1.67, 10.32, 25.23], [-2.22, 3.85, 25.54], [-4.14, 7.26, 25.21], [1.7, 3.81, 25.21], [-0.37, 7.23, 25.24], [5.19, 3.73, 25.2], [3.33, 7.01, 25.23], [7.32, 3.99, 0.1], [-3.95, 4.06, 0.1], [1.69, 0.74, 0.13], [-0.13, 4.01, 0.1], [-2.02, 7.27, 0.14], [3.58, 4.04, 0.13], [1.71, 7.27, 0.1], [1.69, 7.25, 2.37], [7.32, 4.0, 2.36], [-3.94, 4.0, 2.36], [1.65, 0.72, 2.39], [-0.19, 3.99, 2.36], [-2.03, 7.23, 2.4], [3.57, 4.03, 2.39], [3.54, 6.14, 5.48], [1.65, 9.39, 5.48], [-2.1, 2.89, 5.47], [-3.98, 6.14, 5.48], [1.67, 2.88, 5.48], [-0.21, 6.13, 5.49], [5.43, 2.88, 5.47], [5.4, 5.02, 8.58], [3.52, 8.24, 8.56], [-0.28, 1.79, 8.55], [-2.12, 5.04, 8.6], [3.55, 1.8, 8.56], [1.64, 5.03, 8.59], [-0.24, 8.26, 8.6], [7.18, 3.84, 11.78], [-3.94, 3.86, 11.81], [-5.93, 7.16, 11.34], [-0.25, 3.99, 11.83], [-2.15, 7.12, 11.87], [3.47, 3.98, 11.8], [1.55, 7.11, 11.82], [5.32, 4.95, 14.12], [1.58, 8.12, 14.43], [2.45, 5.46, 14.34], [3.44, 2.79, 14.31], [-1.21, 8.7, 14.36], [-0.32, 6.03, 14.28], [0.55, 3.33, 14.4], [-3.08, 6.62, 14.42], [-2.19, 3.92, 14.36], [8.12, 4.39, 14.34], [-5.94, 7.12, 14.27], [4.41, 7.66, 14.32], [3.76, 4.39, 15.75], [0.01, 7.63, 15.84], [0.91, 4.94, 15.83], [1.88, 2.23, 15.79], [-2.8, 8.22, 15.83], [-1.87, 5.5, 15.84], [-0.98, 2.77, 15.83], [-4.7, 6.03, 15.8], [5.62, 6.57, 15.76], [6.57, 3.86, 15.77], [1.88, 9.82, 15.8], [2.82, 7.08, 15.83], [5.31, 4.94, 17.21], [1.56, 8.19, 17.29], [2.5, 5.47, 17.26], [3.44, 2.77, 17.25], [-1.26, 8.74, 17.26], [-0.32, 6.02, 17.27], [0.62, 3.3, 17.26], [-3.14, 6.57, 17.27], [-2.21, 3.85, 17.25], [8.13, 4.39, 17.26], [-5.96, 7.1, 17.25], [4.37, 7.65, 17.25], [3.75, 4.39, 18.7], [-0.01, 7.65, 18.74], [0.93, 4.93, 18.71], [1.87, 2.21, 18.71], [-2.83, 8.2, 18.72], [-1.89, 5.47, 18.71], [-0.96, 2.76, 18.71], [-4.72, 6.02, 18.71], [5.62, 6.56, 18.69], [6.56, 3.85, 18.7], [1.87, 9.81, 18.73], [2.81, 7.1, 18.73], [5.3, 4.93, 20.14], [1.55, 8.18, 20.23], [2.49, 5.47, 20.18], [3.43, 2.76, 20.18], [-1.27, 8.72, 20.18], [-0.32, 6.01, 20.18], [0.62, 3.3, 20.16], [-3.14, 6.56, 20.16], [-2.21, 3.84, 20.15], [8.12, 4.38, 20.17], [-5.97, 7.1, 20.18], [4.36, 7.65, 20.17], [-5.83, 5.08, 1.59], [-0.19, 1.82, 1.58], [-2.06, 5.09, 1.59], [3.56, 1.82, 1.8], [1.68, 5.09, 1.6], [-0.18, 8.35, 1.6], [5.44, 5.1, 1.58], [1.66, 9.41, 3.19], [-2.08, 2.91, 3.17], [-3.95, 6.16, 3.18], [1.68, 2.91, 3.18], [-0.17, 6.14, 3.19], [5.45, 2.91, 3.18], [3.57, 6.19, 3.18], [-3.97, 3.97, 4.69], [-5.86, 7.22, 4.71], [-0.21, 3.97, 4.69], [-2.09, 7.22, 4.72], [3.55, 3.97, 4.71], [1.66, 7.23, 4.7], [7.3, 3.98, 4.68], [3.53, 8.3, 6.24], [-0.22, 1.8, 6.23], [-2.1, 5.05, 6.26], [3.55, 1.8, 6.24], [1.66, 5.05, 6.26], [-0.22, 8.3, 6.27], [5.42, 5.05, 6.26], [-2.14, 2.88, 7.77], [-3.99, 6.12, 7.78], [1.64, 2.87, 7.77], [-0.24, 6.11, 7.79], [5.43, 2.87, 7.77], [3.52, 6.08, 7.78], [1.63, 9.35, 7.78], [-3.97, 3.94, 9.37], [-5.88, 7.2, 9.14], [-0.25, 3.98, 9.38], [-2.12, 7.18, 9.39], [3.5, 3.95, 9.38], [1.62, 7.18, 9.4], [7.27, 3.9, 9.37], [-0.25, 1.86, 10.77], [-2.09, 5.04, 10.9], [3.51, 1.72, 10.81], [1.57, 5.03, 10.88], [-0.31, 8.14, 10.88], [5.38, 4.99, 10.84], [3.52, 8.19, 10.78], [-2.07, 2.7, 12.2], [-4.2, 6.08, 12.26], [1.66, 2.69, 12.25], [5.24, 2.82, 12.18], [3.55, 6.16, 12.2], [1.69, 9.44, 12.31]], "top_of_the_easiest_route_A": [[-0.28, 9.35, 25.7], [5.3, 6.03, 25.63], [-5.94, 5.94, 25.7], [-0.35, 2.76, 25.63], [-2.2, 6.02, 25.65], [3.42, 2.76, 26.13], [1.46, 6.03, 25.7], [3.73, 4.38, 21.62], [-0.01, 7.63, 21.68], [0.94, 4.9, 21.61], [1.87, 2.2, 21.62], [-2.83, 8.19, 21.63], [-1.88, 5.46, 21.58], [-0.97, 2.74, 21.58], [-4.71, 6.03, 21.6], [5.61, 6.57, 21.57], [6.53, 3.84, 21.6], [1.85, 9.8, 21.67], [2.8, 7.1, 21.67], [5.26, 4.99, 23.02], [1.55, 8.18, 23.33], [2.44, 5.46, 23.11], [3.42, 2.76, 23.17], [-1.25, 8.77, 23.11], [-0.32, 5.97, 23.08], [0.57, 3.22, 23.02], [-3.07, 6.56, 23.03], [-2.21, 3.84, 23.08], [8.09, 4.4, 23.07], [-5.94, 7.06, 23.11], [4.4, 7.66, 23.07], [1.67, 10.32, 25.23], [-2.22, 3.85, 25.54], [-4.14, 7.26, 25.21], [1.7, 3.81, 25.21], [-0.37, 7.23, 25.24], [5.19, 3.73, 25.2], [3.33, 7.01, 25.23], [7.32, 3.99, 0.1], [-3.95, 4.06, 0.1], [1.69, 0.74, 0.13], [-0.13, 4.01, 0.1], [-2.02, 7.27, 0.14], [3.58, 4.04, 0.13], [1.71, 7.27, 0.1], [1.73, 7.3, 2.35], [7.36, 4.05, 2.34], [-3.91, 4.05, 2.33], [1.69, 0.78, 2.37], [-0.16, 4.04, 2.34], [-2.0, 7.29, 2.38], [3.6, 4.08, 2.38], [3.62, 6.25, 5.43], [1.75, 9.5, 5.45], [-2.02, 3.0, 5.42], [-3.89, 6.27, 5.4], [1.73, 3.0, 5.44], [-0.12, 6.26, 5.44], [5.52, 3.02, 5.46], [5.51, 5.26, 8.59], [3.86, 8.37, 8.45], [-0.14, 1.89, 8.52], [-2.06, 5.16, 8.41], [3.68, 2.02, 8.5], [1.71, 5.17, 8.51], [-0.1, 8.45, 8.52], [7.22, 3.92, 11.79], [-3.66, 3.98, 12.25], [-5.87, 7.39, 11.32], [-0.18, 4.18, 11.77], [-2.14, 7.22, 11.76], [3.55, 4.17, 11.8], [1.85, 7.4, 11.44], [5.31, 4.92, 14.16], [1.54, 8.09, 14.34], [2.45, 5.43, 14.29], [3.42, 2.76, 14.29], [-1.23, 8.66, 14.36], [-0.39, 5.95, 14.44], [0.52, 3.28, 14.42], [-3.11, 6.54, 14.44], [-2.22, 3.88, 14.48], [8.11, 4.32, 14.38], [-5.98, 7.11, 14.28], [4.36, 7.66, 14.4], [3.73, 4.37, 15.74], [-0.01, 7.61, 15.86], [0.91, 4.89, 15.86], [1.86, 2.21, 15.8], [-2.83, 8.18, 15.84], [-1.92, 5.46, 15.93], [-0.99, 2.72, 15.87], [-4.72, 6.01, 15.84], [5.59, 6.54, 15.82], [6.54, 3.82, 15.79], [1.86, 9.77, 15.81], [2.79, 7.06, 15.82], [5.29, 4.91, 17.23], [1.54, 8.16, 17.28], [2.48, 5.45, 17.26], [3.42, 2.75, 17.25], [-1.28, 8.71, 17.27], [-0.33, 6.0, 17.31], [0.6, 3.28, 17.28], [-3.16, 6.55, 17.3], [-2.23, 3.82, 17.3], [8.12, 4.36, 17.27], [-5.98, 7.08, 17.26], [4.35, 7.62, 17.27], [3.73, 4.37, 18.71], [-0.02, 7.63, 18.74], [0.93, 4.91, 18.73], [1.86, 2.2, 18.72], [-2.84, 8.18, 18.73], [-1.9, 5.46, 18.74], [-0.97, 2.73, 18.73], [-4.73, 6.0, 18.72], [5.6, 6.54, 18.72], [6.55, 3.83, 18.71], [1.86, 9.79, 18.73], [2.79, 7.08, 18.74], [5.3, 4.92, 20.15], [1.54, 8.18, 20.23], [2.49, 5.46, 20.18], [3.42, 2.75, 20.18], [-1.27, 8.72, 20.19], [-0.32, 6.0, 20.19], [0.61, 3.29, 20.17], [-3.15, 6.55, 20.17], [-2.22, 3.83, 20.17], [8.12, 4.37, 20.18], [-5.98, 7.09, 20.18], [4.36, 7.64, 20.18], [-5.8, 5.12, 1.58], [-0.16, 1.86, 1.57], [-2.03, 5.13, 1.58], [3.61, 1.88, 1.79], [1.71, 5.13, 1.58], [-0.15, 8.39, 1.58], [5.47, 5.13, 1.57], [1.7, 9.46, 3.16], [-2.04, 2.96, 3.13], [-3.91, 6.21, 3.12], [1.72, 2.97, 3.15], [-0.13, 6.2, 3.15], [5.5, 2.98, 3.16], [3.61, 6.25, 3.14], [-3.9, 4.08, 4.64], [-5.78, 7.34, 4.67], [-0.14, 4.08, 4.65], [-2.0, 7.36, 4.68], [3.62, 4.08, 4.68], [1.74, 7.33, 4.66], [7.39, 4.08, 4.66], [3.64, 8.42, 6.15], [-0.14, 1.91, 6.2], [-2.0, 5.17, 6.14], [3.63, 1.94, 6.18], [1.74, 5.17, 6.2], [-0.13, 8.43, 6.21], [5.51, 5.19, 6.23], [-1.99, 2.98, 7.7], [-3.83, 6.4, 7.65], [1.73, 3.02, 7.73], [-0.17, 6.25, 7.74], [5.55, 3.1, 7.76], [3.6, 6.21, 7.72], [1.82, 9.48, 7.73], [-5.72, 7.35, 9.1], [-0.16, 4.1, 9.3], [-2.0, 7.36, 9.29], [3.62, 4.16, 9.34], [1.82, 7.35, 9.18], [7.36, 4.1, 9.33], [-0.2, 1.97, 10.75], [3.57, 1.93, 10.74], [1.7, 5.17, 10.77], [-0.17, 8.41, 10.76], [5.5, 5.2, 10.89], [3.62, 8.49, 10.66], [-1.79, 2.72, 12.36], [-4.26, 6.31, 12.29], [1.7, 2.95, 12.2], [0.01, 6.45, 12.09], [5.3, 2.91, 12.16], [3.69, 6.37, 12.19], [1.79, 9.58, 12.24], [-3.04, 4.84, 10.32]]}, "run_times": ["search for forms and paths on the learned potential PET-MAD, 3 runs (188 atoms): 48 to 13,914 s each on 16 vCPUs (AMD EPYC 9755, Intel Xeon, Intel Xeon 6975P-C).", "r²SCAN relaxations of forms, paths and saddles in our DFT code, 33 runs (188 atoms): 12 to 305 s each on one H100.", "force constants on the learned potential PET-MAD, from which DFT's optimiser starts, 22 runs (188 atoms): 83 to 539 s each on 8 vCPUs (AMD EPYC, AMD EPYC 9755, Intel Xeon).", "search for forms and paths on the learned potential PET-MAD, 22 runs (95 to 188 atoms): 3 to 2,838 s each on 8 vCPUs (AMD EPYC, AMD EPYC 9755, Intel Xeon).", "r²SCAN single point, with a search for lower electronic states, in our DFT code, 5 runs (188 atoms): 73 to 126 s each on one H100.", "PBEsol stresses of the perfect crystal, for its lattice, in our DFT code (3 atoms): 6 s on 16 vCPUs (AMD EPYC).", "PBEsol single point, with a search for lower electronic states, in our DFT code, 2 runs (188 atoms): 44 to 45 s each on one H100.", "RPBE stresses of the perfect crystal, for its lattice, in our DFT code (3 atoms): 6 s on 16 vCPUs (AMD EPYC).", "RPBE single point, with a search for lower electronic states, in our DFT code, 2 runs (188 atoms): 34 to 35 s each on one H100.", "r²SCAN single point, with a search for lower electronic states, in our DFT code (189 atoms): 73 s on one H200.", "PBEsol single point, with a search for lower electronic states, in our DFT code (189 atoms): 31 s on one H200.", "RPBE single point, with a search for lower electronic states, in our DFT code (189 atoms): 32 s on one H200.", "r²SCAN relaxations of forms, paths and saddles in our DFT code, 4 runs (95 atoms): 255 to 757 s each on 8 vCPUs (AMD EPYC 9755).", "r²SCAN single point, with a search for lower electronic states, in our DFT code, 4 runs (95 to 96 atoms): 340 to 741 s each on 8 vCPUs (AMD EPYC, AMD EPYC 9755).", "PBEsol single point, with a search for lower electronic states, in our DFT code, 4 runs (95 to 96 atoms): 219 to 338 s each on 8 vCPUs (AMD EPYC, AMD EPYC 9755).", "RPBE single point, with a search for lower electronic states, in our DFT code, 4 runs (95 to 96 atoms): 174 to 375 s each on 8 vCPUs (AMD EPYC, AMD EPYC 9755)."]}